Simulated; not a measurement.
{"formula": "La2FeGeO6", "space_group": "P-1", "property": "magnetic ordering temperature, exchange couplings and magnons", "method": {"name": "r²SCAN+U (U = 2.5 eV on Fe) fit to collinear orders' energies, with a classical Monte Carlo", "program": "The DFT code and UppASD 6.0.2", "known_error": "On oxides and fluorides with a U it was mostly too low, and came within a quarter of the measured ordering temperature for 7 of 9 in our first test but only 1 of 11 in a second, where it gave 0.1 to 2 times the measured one, and it was far too high for a ferromagnetic iodide."}, "notes": ["The couplings are from the energies of collinear orders, with the relaxed crystal held. 21 runs were made, in cells of up to 40 atoms. The k-meshes have 18 to 36 points.", "The magnons are from linear spin-wave theory without anisotropy.", "The Curie–Weiss temperature is much rougher than an ordering temperature, and can have the wrong sign where couplings compete.", "A coupling's neighbours are the number of such pairs that an atom of its first site has, on average.", "With the same couplings, quantum spins S would have mean-field and Curie–Weiss temperatures (S + 1)/S times as large as these classical ones.", "With a U the couplings and magnons may still be too strong. Classical spins order too low, which can hide that in the temperature.", "The remaining notes are on the crystal's structure and ground state.", "In our tests on oxides, the gap in r²SCAN with a U missed measured ones by 0.5 eV on average, and was about as often too wide as too narrow.", "r²SCAN+U can choose the wrong magnetic order, or give one to a crystal that really has none.", "With a U, an order of the d orbitals can distort a crystal far more than it really does."], "caution": "The crystal's structure or ground state is in some doubt; see the notes after the results.", "values": {"neel_temperature_K": 27, "mean_field_temperature_K": 37, "curie_weiss_temperature_K": -50, "model_keeps_the_order": true, "magnon_bandwidth_meV": 5.8, "fastest_magnon_speed_km_per_s": 3.4, "slowest_magnon_speed_km_per_s": 1.9, "mean_spins_with_what_they_induce_μB": {"Fe": 4.0}, "chief_couplings": [{"pair": "Fe–Fe", "distance_Å": 5.46, "neighbours": 2, "spins": "opposed", "J_meV": -1.52}, {"pair": "Fe–Fe", "distance_Å": 5.48, "neighbours": 2, "spins": "opposed", "J_meV": -1.6}, {"pair": "Fe–Fe", "distance_Å": 5.53, "neighbours": 2, "spins": "parallel", "J_meV": -0.39}, {"pair": "Fe–Fe", "distance_Å": 5.6, "neighbours": 2, "spins": "opposed", "J_meV": -1.32}, {"pair": "Fe–Fe", "distance_Å": 5.6, "neighbours": 2, "spins": "opposed", "J_meV": -1.21}, {"pair": "Fe–Fe", "distance_Å": 5.65, "neighbours": 2, "spins": "parallel", "J_meV": -0.61}, {"pair": "Fe–Fe", "distance_Å": 7.75, "neighbours": 2, "spins": "parallel", "J_meV": 0.06}, {"pair": "Fe–Fe", "distance_Å": 7.88, "neighbours": 2, "spins": "parallel", "J_meV": 0.09}]}, "structure": {"cell": {"a": 5.465, "b": 5.482, "c": 5.528, "alpha": 61.04, "beta": 61.32, "gamma": 62.14}, "sites": [["La", "2i", 0.2471, 0.254, 0.2508], ["Fe", "1a", 0, 0, 0], ["Ge", "1h", 0.5, 0.5, 0.5], ["O", "2i", 0.1965, 0.3205, 0.7311], ["O", "2i", 0.2572, 0.8053, 0.6619], ["O", "2i", 0.3405, 0.7145, 0.1913]], "relaxed_in": "r²SCAN+U (U = 2.5 eV on Fe)", "starting_structure": "a calculated one from the Alexandria database"}, "ground_state": {"method": "r²SCAN+U", "program": "dft", "energy_above_hull_meV_per_atom": 8, "magnetic_order": "antiferromagnetic"}, "notes_on_the_results": {"notes": ["They are fitted to E = −Σ J e·e over pairs of unit vectors, so a positive J favours parallel spins. There are 9 couplings, out to 9.4 Å, which take in those of longer bonds. Of the couplings, 1 is too small to tell from none, and taken as none. The fit has no separate term for one bond within that reach, at 7.93 Å, so its coupling is either missing or taken in by others. The fit misses the energies by 0.02 meV per spin, where those energies span 11 meV per spin.", "All of one atom's couplings add up to: Fe +9.61 meV. In such a sum each counts as positive where it favours this order. In the model, parallel spins lie 11 meV per spin above this order, with the structure held.", "In the model this order is stable against every small turn, so no spiral, canting or other order lies lower.", "The remaining notes are on the crystal's structure and ground state.", "The crystal's relaxation began in space group R-3 with 10 atoms in the primitive cell, and didn't keep that symmetry.", "The lowest calculated mixture of competing phases rests on the fitted energy of Fe, with which that metal's compounds are usually off by 0.1 eV for each of its atoms, and seldom by over 0.3. Alloys and other metal-rich compounds of Fe are left out in r²SCAN+U, and one of them might lower the mixture."]}, "run_times": {"this_property": ["r²SCAN+U single point, 21 runs (spin-polarised): from 9 s (20 atoms, 36 k-points) to 30 s (40 atoms, 20 k-points) on 16 vCPUs, summing to 5.7 min.", "UppASD, classical Heisenberg Monte Carlo temperature scan with the model's ground state and spin waves (2 spins and 16 couplings per cell, supercells of some thousands of spins): 17 s on 16 vCPUs (AMD EPYC).", "Together these used 96 vCPU-minutes."]}}